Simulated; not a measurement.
{"formula": "Cs4NaCuO2Se", "space_group": "P4/mmm", "property": "band gap", "method": {"name": "HSE06, without phonons or spin–orbit coupling, but for the values that name the coupling", "program": "dft", "known_error": "In our tests on 80 compounds of Cu or Ag, HSE06 missed the measured gap by 0.35 eV on average, and was usually too narrow."}, "notes": ["The remaining notes are on the crystal's structure and ground state.", "r²SCAN binds monovalent Cu in oxides too weakly against divalent Cu and the metal, by about 0.1 eV for each Cu atom in our test against measurement. So it makes Cu₂O unstable against CuO and Cu, though the real one is stable."], "values": {"band_gap_eV": 2.26, "gap_type": "direct", "valence_top_at": "Γ", "conduction_bottom_at": "Γ", "least_direct_gap_eV": 2.26, "band_gap_with_spin_orbit_eV": 2.23}, "structure": {"cell": {"a": 6.021, "c": 7.966}, "sites": [["Cs", "4i", 0, 0.5, 0.2553], ["Na", "1a", 0, 0, 0], ["Cu", "1b", 0, 0, 0.5], ["O", "2g", 0, 0, 0.2752], ["Se", "1c", 0.5, 0.5, 0]], "relaxed_in": "r²SCAN+rVV10", "starting_structure": "a calculated one from the Open Quantum Materials Database"}, "ground_state": {"method": "r²SCAN+rVV10", "program": "dft", "energy_above_hull_meV_per_atom": 66, "band_gap_eV": 1.11, "magnetic_order": "none"}, "notes_on_the_results": {"notes": ["The gap with spin–orbit coupling is HSE06's, less the 0.03 eV that the coupling takes from the gap in r²SCAN on this structure."]}, "run_times": {"this_property": ["HSE06 single point (9 atoms, 64 k-points): 19 s on 16 vCPUs (Intel Xeon).", "r²SCAN single point, 2 runs (9 atoms): 8 s (36 k-points) and 16 s (150 k-points) on 4 vCPUs (Intel Xeon).", "r²SCAN single point with band energies, 5 runs (9 atoms, 36 k-points): from 9 s (bands at 5 k-points) to 16 s (bands at 42 k-points) on 4 vCPUs (Intel Xeon), summing to 59 s.", "r²SCAN+SOC single point with band energies (9 atoms, 36 k-points, with a search for the band edges over many further k-points): 10 s on 16 vCPUs (Intel Xeon).", "Together these used 13 vCPU-minutes.", "Of these, the runs added for a study of the band edges with spin–orbit coupling (methods run: r²SCAN, r²SCAN+SOC) used 8.2 vCPU-minutes.", "A calculation may also rest on runs that weren't added for it."]}}